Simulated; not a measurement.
{"material": "amorphous SiO₂/largely crystalline HfO₂ with an oxide layer of 75% Sc and 25% Zr", "family": "dipole layers between amorphous silica and largely crystalline hafnia", "design": {"dopant": "Sc", "codopant": "Zr", "share": 25}, "added_cations_1e14_per_cm2": {"Sc": 5.44, "Zr": 1.81}, "method": "Learned potentials made this structure. NEP89 quenched the two films, and PET-MAD relaxed them, and then, with every mass set to 25 u, melted the middle of the stack at 5000 K, held it at 3200 K for 4.5 ps, cooled it to 1400 K in 9 ps and then to 100 K, and relaxed it. r²SCAN at 500 eV (PAW, Γ point, dipole correction) then relaxed it for up to 12 steps, towards 0.12 eV/Å. Atoms tagged 0 stayed where the potentials put them, and those tagged 2 moved as one body. The undoped stacks' and crystalline oxides' values were calculated beforehand in the DFT code, with the same PAW files. A threshold shift is the vacuum step of a blank, which is the same stack with a layer of HfO₂, less this stack's.", "check_against_measurements": "This method missed its check: for six elements, differences between mean shifts were 0.32 V off, where 0.25 was allowed and predicting no change gives 0.44. That supports a large change's direction, and not its size. The other quantities are unchecked. Measured with Sc alone, in other stacks: −0.05 V for a whole film of its oxide, with fixed charge taken out (Adachi et al., ECS Transactions 11(4), 157, 2007). No measured shift was compared for Zr.", "limits": "There is no silicon channel, gate metal or fixed charge, and the layer was put at the interface by hand. The potentials have no explicit long-range electrostatics. PET-MAD's energies favour large dipoles more than r²SCAN's do, so it probably exaggerates differences between layers. The slab's free faces can set its gap. The melt's height is fixed by an assumed volume for each oxide, which the added thickness mostly repeats.", "note": "This is one small glass. Its step scatters from glass to glass by 0.6 to 1.2 V, depending on the layer, so only the mean of many is a prediction. A state's shares are as the DFT code divides it among the atoms, and another division would give other shares.", "zero_of_the_shifts": "The blank only adds HfO₂ to HfO₂, which should shift nothing, yet its vacuum step lies 0.26 ± 0.05 V from that of the stack with no layer, for an unknown cause. So the zero of these shifts is unsure by about that much, and those from the blank were mostly more negative than the measured ones. This layer's mean shift is negative from the blank and positive from the stack with no layer, so the calculation doesn't show which way it moves a threshold.", "threshold_shift_of_all_cells_V": {"mean": -0.124, "standard_error": 0.065, "cells": 127, "mean_from_the_stack_with_no_layer": 0.14}, "r2SCAN": {"vacuum_step_hafnia_less_silica_eV": -2.469, "slab_gap_eV": 3.312, "highest_filled_state_shares": {"Si": 0.04, "O": 0.95, "Hf": 0.0, "Sc": 0.01, "Zr": 0.0}, "lowest_empty_state_shares": {"Si": 0.0, "O": 0.33, "Hf": 0.34, "Sc": 0.29, "Zr": 0.03}, "threshold_shift_V": 0.989, "largest_force_left_eV_per_angstrom": 0.072, "dopants": {"Sc": {"effective_coordination_number": 4.67, "oxygen_bond_angstrom": 2.063, "share_of_its_oxygens_on_Si": 0.42, "share_of_its_oxygens_on_Hf": 0.62}, "Zr": {"effective_coordination_number": 4.48, "oxygen_bond_angstrom": 2.036, "share_of_its_oxygens_on_Si": 0.36, "share_of_its_oxygens_on_Hf": 0.64}}, "Si_O_Si_bridges": 41, "oxygens_on_one_Si": 14, "O_O_bonds": 0}, "structure_from_the_learned_potentials": {"cell_angstrom": [10.5, 10.5, 29.0], "elements": "Si O Si O O O O O O Si O O Si O O O Si O O O Si O O O Si O O O O O Si O Si Si Si Si Si Si O O O O O Si Si O O O Si O O Si O Si Si O O Si O Si O O O O Si O O O O O Si O O Hf O O O O O O O O Hf Hf O Hf O O Hf O O O O O O O O O Hf Hf Hf Hf Hf Hf Hf O Hf O O O O O Hf Hf Hf Hf O O O Hf O O O Hf O O O Hf O O O O O Hf Hf O O O O Hf O Hf O O O Sc O O O Sc Sc O Zr O Sc O O O O O Zr O Sc O Sc", "tags": "001010011000010001111111000001010000111000110110110101100110010001101110211221221112112121212112221212111221111211212211222211222212122112121221111111111111111111111", "positions_angstrom": [[4.132, 8.754, 6.154], [2.688, 8.373, 5.452], [8.883, 1.359, 14.346], [7.721, 10.191, 6.515], [4.769, 0.793, 10.562], [3.812, 10.216, 6.762], [1.936, 1.716, 6.272], [4.953, 3.794, 11.043], [3.345, 9.056, 12.61], [5.612, 3.394, 6.866], [0.353, 2.418, 8.362], [10.269, 0.332, 6.868], [8.254, 7.881, 8.69], [9.371, 2.944, 10.56], [8.756, 3.938, 8.124], [3.432, 5.638, 8.572], [9.342, 2.672, 8.956], [2.736, 2.483, 10.942], [4.217, 7.416, 14.424], [6.902, 2.277, 10.421], [2.343, 9.056, 11.296], [7.047, 4.97, 10.309], [7.092, 10.334, 11.509], [1.346, 6.117, 10.127], [0.407, 1.832, 6.824], [3.043, 1.366, 8.542], [9.001, 9.326, 8.672], [4.945, 4.82, 6.443], [0.233, 7.231, 5.774], [2.163, 1.75, 15.874], [9.237, 6.753, 6.212], [3.032, 8.0, 10.235], [8.638, 3.799, 6.498], [2.546, 6.866, 9.197], [3.883, 5.871, 7.017], [1.753, 7.31, 6.3], [1.389, 5.518, 11.628], [6.17, 1.154, 11.306], [2.302, 10.476, 10.567], [9.83, 2.774, 5.997], [2.514, 5.866, 6.122], [5.71, 3.415, 8.47], [0.362, 4.328, 12.011], [3.577, 3.561, 11.798], [7.04, 8.724, 6.296], [9.389, 6.277, 14.58], [0.836, 8.847, 11.801], [8.46, 1.379, 8.478], [6.192, 3.685, 9.997], [9.649, 2.084, 13.078], [4.424, 7.41, 7.042], [7.402, 9.518, 12.888], [5.634, 8.903, 5.492], [8.15, 5.314, 14.253], [9.561, 3.381, 12.107], [9.16, 6.843, 7.835], [8.917, 5.226, 5.784], [3.248, 1.175, 10.124], [8.037, 7.461, 10.176], [3.354, 1.25, 6.973], [6.888, 8.104, 7.818], [1.201, 6.546, 12.896], [7.098, 3.296, 6.201], [4.581, 2.198, 6.462], [8.854, 0.055, 7.628], [4.731, 1.999, 15.466], [5.963, 1.796, 12.774], [1.863, 7.658, 7.919], [8.252, 8.158, 12.673], [5.933, 9.211, 13.569], [4.704, 8.267, 13.024], [8.114, 7.74, 5.549], [9.304, 1.416, 23.494], [6.88, 1.411, 18.436], [0.278, 4.898, 19.524], [6.495, 1.414, 23.544], [9.305, 4.918, 23.491], [5.246, 0.218, 17.717], [1.565, 3.165, 21.732], [4.06, 8.415, 23.495], [7.395, 4.854, 15.668], [7.631, 2.204, 14.904], [5.811, 6.453, 15.41], [0.099, 10.163, 23.12], [4.797, 4.711, 15.204], [4.341, 3.245, 19.489], [4.055, 1.421, 23.49], [5.243, 7.35, 11.851], [7.932, 1.416, 22.021], [5.569, 1.418, 19.914], [4.096, 6.664, 21.535], [5.691, 6.449, 17.504], [9.311, 8.417, 23.494], [6.831, 6.076, 13.639], [10.468, 9.589, 17.516], [4.052, 4.918, 23.495], [6.494, 4.914, 23.545], [4.09, 3.172, 21.535], [7.014, 4.767, 18.145], [5.349, 6.665, 23.12], [6.998, 8.238, 18.019], [2.684, 4.916, 22.019], [9.703, 3.079, 19.348], [9.639, 6.599, 19.461], [4.27, 6.676, 19.323], [6.815, 3.166, 21.731], [0.102, 6.665, 23.116], [3.216, 3.391, 17.655], [8.204, 3.056, 18.006], [8.148, 8.285, 19.814], [0.097, 1.198, 19.102], [9.341, 3.164, 21.537], [1.68, 4.916, 17.96], [3.764, 1.468, 17.053], [7.932, 4.916, 22.02], [4.146, 10.226, 19.452], [9.344, 10.164, 21.536], [1.245, 4.916, 23.542], [5.529, 4.993, 19.559], [9.466, 10.002, 19.374], [1.245, 1.414, 23.548], [6.501, 8.417, 23.546], [6.818, 10.164, 21.728], [5.344, 3.166, 23.118], [0.483, 3.203, 17.67], [8.271, 1.364, 19.938], [6.82, 6.667, 21.734], [5.352, 10.164, 23.119], [1.568, 10.166, 21.732], [4.095, 10.162, 21.537], [0.213, 8.353, 19.742], [9.345, 6.667, 21.534], [3.092, 1.512, 19.755], [2.687, 8.416, 22.02], [2.681, 1.416, 22.021], [8.211, 4.888, 19.837], [2.951, 4.894, 19.786], [1.571, 6.667, 21.726], [2.881, 6.736, 17.901], [0.095, 3.164, 23.121], [7.322, 7.909, 16.019], [7.937, 8.416, 22.022], [1.252, 8.414, 23.543], [2.961, 8.486, 19.872], [9.892, 1.152, 15.58], [1.586, 8.43, 18.264], [8.443, 4.296, 12.977], [5.71, 3.04, 17.893], [2.632, 10.323, 17.785], [10.241, 8.014, 13.125], [9.547, 7.48, 16.204], [2.886, 5.006, 11.852], [5.911, 3.001, 14.309], [8.407, 10.377, 13.851], [3.069, 3.598, 15.204], [1.934, 5.155, 15.77], [0.335, 6.708, 17.641], [3.737, 3.178, 13.36], [8.289, 6.562, 17.91], [7.858, 10.108, 18.02], [0.646, 1.102, 17.06], [0.646, 8.095, 15.022], [6.995, 6.551, 11.484], [5.383, 8.436, 19.213], [2.119, 6.815, 14.674]]}, "structure_after_r2SCAN": {"cell_angstrom": [10.5, 10.5, 29.0], "elements": "Si O Si O O O O O O Si O O Si O O O Si O O O Si O O O Si O O O O O Si O Si Si Si Si Si Si O O O O O Si Si O O O Si O O Si O Si Si O O Si O Si O O O O Si O O O O O Si O O Hf O O O O O O O O Hf Hf O Hf O O Hf O O O O O O O O O Hf Hf Hf Hf Hf Hf Hf O Hf O O O O O Hf Hf Hf Hf O O O Hf O O O Hf O O O Hf O O O O O Hf Hf O O O O Hf O Hf O O O Sc O O O Sc Sc O Zr O Sc O O O O O Zr O Sc O Sc", "tags": "001010011000010001111111000001010000111000110110110101100110010001101110211221221112112121212112221212111221111211212211222211222212122112121221111111111111111111111", "positions_angstrom": [[4.132, 8.754, 6.154], [2.688, 8.373, 5.452], [9.014, 1.121, 14.214], [7.721, 10.191, 6.515], [4.775, 0.686, 10.534], [3.812, 10.216, 6.762], [1.936, 1.716, 6.272], [5.09, 3.838, 11.048], [3.354, 8.955, 12.602], [5.612, 3.394, 6.866], [0.353, 2.418, 8.362], [10.269, 0.332, 6.868], [8.254, 7.881, 8.69], [9.371, 2.849, 10.556], [8.756, 3.938, 8.124], [3.432, 5.638, 8.572], [9.342, 2.672, 8.956], [2.842, 2.519, 10.856], [4.273, 7.244, 14.336], [6.902, 2.14, 10.308], [2.343, 9.043, 11.296], [7.248, 4.807, 10.305], [7.104, 10.135, 11.37], [1.398, 6.023, 10.102], [0.407, 1.832, 6.824], [3.043, 1.366, 8.542], [9.001, 9.326, 8.672], [4.945, 4.82, 6.443], [0.233, 7.231, 5.774], [2.365, 1.39, 15.629], [9.237, 6.753, 6.212], [3.024, 8.004, 10.224], [8.638, 3.799, 6.498], [2.546, 6.866, 9.197], [3.883, 5.871, 7.017], [1.753, 7.31, 6.3], [1.458, 5.376, 11.573], [6.225, 0.994, 11.194], [2.3, 10.498, 10.635], [9.83, 2.774, 5.997], [2.514, 5.866, 6.122], [5.71, 3.415, 8.47], [0.537, 4.101, 11.942], [3.703, 3.535, 11.753], [7.04, 8.724, 6.296], [9.476, 6.149, 14.475], [0.834, 8.799, 11.77], [8.46, 1.379, 8.478], [6.285, 3.604, 9.967], [9.82, 1.86, 12.988], [4.424, 7.41, 7.042], [7.42, 9.342, 12.763], [5.634, 8.903, 5.492], [8.286, 5.126, 14.189], [9.712, 3.197, 12.079], [9.16, 6.843, 7.835], [8.917, 5.226, 5.784], [3.272, 1.145, 10.108], [8.02, 7.419, 10.157], [3.354, 1.25, 6.973], [6.888, 8.104, 7.818], [1.147, 6.42, 12.782], [7.098, 3.296, 6.201], [4.581, 2.198, 6.462], [8.854, 0.055, 7.628], [4.937, 1.716, 15.255], [6.152, 1.638, 12.668], [1.863, 7.658, 7.919], [8.228, 7.949, 12.613], [5.955, 9.106, 13.49], [4.722, 8.158, 12.96], [8.114, 7.74, 5.549], [9.545, 1.06, 23.198], [7.1, 1.073, 18.14], [0.495, 4.557, 19.251], [6.736, 1.057, 23.249], [9.546, 4.562, 23.196], [5.456, -0.169, 17.435], [1.806, 2.809, 21.437], [4.301, 8.058, 23.2], [7.557, 4.615, 15.589], [7.797, 1.977, 14.821], [5.873, 6.259, 15.242], [0.34, 9.807, 22.825], [4.954, 4.474, 15.113], [4.574, 2.912, 19.184], [4.296, 1.065, 23.194], [5.262, 7.219, 11.809], [8.173, 1.059, 21.726], [5.8, 1.074, 19.614], [4.337, 6.308, 21.24], [5.854, 6.184, 17.326], [9.552, 8.06, 23.199], [6.922, 5.779, 13.54], [10.626, 9.191, 17.249], [4.293, 4.562, 23.2], [6.735, 4.558, 23.25], [4.331, 2.816, 21.24], [7.239, 4.439, 17.837], [5.59, 6.309, 22.825], [7.152, 7.947, 17.801], [2.924, 4.56, 21.724], [9.922, 2.734, 19.052], [9.85, 6.258, 19.181], [4.485, 6.322, 19.04], [7.056, 2.809, 21.436], [0.343, 6.309, 22.821], [3.432, 3.084, 17.345], [8.429, 2.727, 17.722], [8.363, 7.96, 19.56], [0.318, 0.829, 18.827], [9.582, 2.808, 21.242], [1.873, 4.582, 17.698], [3.964, 1.099, 16.783], [8.173, 4.559, 21.725], [4.354, 9.853, 19.161], [9.585, 9.807, 21.241], [1.486, 4.56, 23.247], [5.753, 4.642, 19.276], [9.676, 9.652, 19.104], [1.486, 1.058, 23.253], [6.742, 8.06, 23.251], [7.059, 9.808, 21.433], [5.585, 2.809, 22.823], [0.721, 2.837, 17.415], [8.495, 1.027, 19.644], [7.061, 6.31, 21.439], [5.593, 9.807, 22.824], [1.809, 9.809, 21.437], [4.336, 9.806, 21.242], [0.429, 8.011, 19.485], [9.586, 6.31, 21.239], [3.323, 1.17, 19.403], [2.928, 8.06, 21.725], [2.922, 1.06, 21.726], [8.445, 4.55, 19.533], [3.175, 4.547, 19.501], [1.812, 6.311, 21.431], [3.089, 6.396, 17.617], [0.336, 2.808, 22.826], [7.38, 7.669, 15.807], [8.177, 8.059, 21.726], [1.492, 8.057, 23.248], [3.164, 8.129, 19.59], [10.042, 0.809, 15.41], [1.803, 8.069, 17.994], [8.633, 4.075, 12.987], [5.933, 2.706, 17.611], [2.821, 9.925, 17.5], [10.244, 7.912, 13.042], [9.74, 7.339, 16.089], [2.974, 4.966, 11.932], [6.102, 2.832, 14.188], [8.496, 10.17, 13.678], [3.232, 3.322, 15.073], [2.047, 4.854, 15.538], [0.539, 6.381, 17.392], [3.923, 2.996, 13.249], [8.484, 6.303, 17.648], [8.076, 9.776, 17.752], [0.869, 0.72, 16.806], [0.8, 7.909, 14.888], [7.016, 6.416, 11.414], [5.587, 8.109, 19.044], [2.189, 6.57, 14.496]]}, "run_times": ["melt and quench of 2 cells with the learned potential PET-MAD, 64 runs (165 atoms): 1,986 to 4,777 s each on 4 vCPUs (AMD EPYC, Intel Xeon).", "r²SCAN relaxation, 128 runs (165 atoms): 116 to 967 s each on 16 vCPUs (AMD EPYC, Intel Xeon).", "HSE06 single point, 4 runs (165 atoms): 430 to 681 s each on 16 vCPUs (AMD EPYC)."]}